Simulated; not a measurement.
{"formula": "RhIr3Si2", "space_group": "Pmc2_1", "property": "relaxed structure and formation energy", "method": {"name": "r²SCAN", "program": "our DFT code", "known_error": "On alloys and other crystals with few anions or none in our tests, it missed measured formation enthalpies by 0.05 eV per atom and volumes by 1.5% on average. Its competing phases and elements may have used any of our builds. Put on one zero, their energies agreed within 0.13 meV per atom in nine of ten, but about one magnetic run in fifty ended in another state."}, "notes": ["A learned potential took the relaxation's first steps, and DFT finished it. No distortion of lower symmetry was looked for, except any that an order of spins or orbitals brings, so the crystal may be unstable against one.", "The values with spin–orbit coupling rest on a further run, with no atom moved. All the others leave it out. In our tests on six compounds, our DFT code and VASP differed by 0.01 eV per atom on average in the coupling's effect on the formation energy.", "The hull is built from a list of measured and predicted phases of these elements, in the same method. Most of those were relaxed by a learned potential and then loosely by DFT, which in a few left the potential's cell as it was.", "In our tests the cohesive energies of 22 transition metals missed by 0.4 eV per atom on average, and a compound carries its elements' errors in proportion.", "The states at the Fermi level are averaged over about 0.1 eV.", "A label such as Ir1 counts that element's sites, in the structure's order.", "The formation energy is relative to fcc Rh, fcc Ir and diamond Si.", "Our list of phases has no other structure of this formula, so none was compared."], "values": {"formation_energy_eV_per_atom": -0.564, "energy_above_hull_meV_per_atom": 63, "cohesive_energy_eV_per_atom": 6.59, "band_gap_eV": 0.0, "states_at_fermi_level_per_eV_per_atom": 0.49, "unenhanced_sommerfeld_coefficient_mJ_per_K2_per_mol_of_atoms": 1.16, "density_g_per_cm3": 15.23, "volume_Å3_per_atom": 13.37, "magnetic_order": "none", "formation_energy_with_spin_orbit_eV_per_atom": -0.542, "band_gap_with_spin_orbit_eV": 0.0, "states_at_fermi_level_with_spin_orbit_per_eV_per_atom": 0.52, "dimensions_of_bonding": 3, "is_polar": true, "nearest_neighbours_Å": {"Ir–Si": 2.4, "Rh–Si": 2.47}, "neighbours": {"Rh": "5 Si (1 at 2.47, 2 at 2.48 and 2 at 2.83 Å), 6 Ir at 2.77 to 2.91 Å and 2 Rh at 2.78 Å", "Ir1": "5 Si (4 at 2.42 to 2.49 and 1 at 2.96 Å), 6 Ir (2 at 2.77, 2 at 2.81 and 2 at 2.85 Å) and 2 Rh at 2.84 and 2.91 Å", "Ir2": "5 Si (4 at 2.40 to 2.47 and 1 at 2.98 Å), 4 Rh (2 at 2.77 and 2 at 2.81 Å) and 4 Ir (1 at 2.83, 2 at 2.85 and 1 at 2.90 Å)", "Ir3": "5 Si (2 at 2.47, 1 at 2.52 and 2 at 2.86 Å) and 8 Ir at 2.77 to 2.90 Å", "Si1": "9 Ir (6 at 2.42 to 2.47 and 3 at 2.86 to 2.96 Å) and 1 Rh at 2.47 Å", "Si2": "6 Ir (5 at 2.40 to 2.52 and 1 at 2.98 Å) and 4 Rh (2 at 2.48 and 2 at 2.83 Å)"}, "shortest_distances_of_other_pairs_Å": {"Si–Si": 3.41}, "lowest_mixture_of_other_formulas": [{"formula": "RhIr2Si2", "space_group": "P-3m1", "share_of_atoms": 0.833, "formation_energy_eV_per_atom": -0.753, "structure_is_from": "Alexandria"}, {"formula": "Ir", "share_of_atoms": 0.167}], "energy_above_that_mixture_meV_per_atom": 63}, "structure": {"cell": {"a": 3.971, "b": 7.54, "c": 5.358}, "sites": [["Rh", "2a", 0, 0.0503, 0], ["Ir", "2a", 0, 0.3232, 0.365], ["Ir", "2b", 0.5, 0.178, 0.6878], ["Ir", "2b", 0.5, 0.4496, 0.0517], ["Si", "2a", 0, 0.3507, 0.8145], ["Si", "2b", 0.5, 0.1441, 0.2424]], "relaxed_in": "r²SCAN", "before_relaxation": {"source": "a calculated one from the Alexandria database", "space_group": "Pmc2_1", "cell": {"a": 4.008, "b": 7.603, "c": 5.403}, "sites": [["Rh", "2a", 0, 0.0509, 0], ["Ir", "2a", 0, 0.3244, 0.3634], ["Ir", "2b", 0.5, 0.1778, 0.6858], ["Ir", "2b", 0.5, 0.4493, 0.0492], ["Si", "2a", 0, 0.3504, 0.8126], ["Si", "2b", 0.5, 0.1445, 0.2409]]}}, "notes_on_the_results": {"notes": ["No lower state came from starting with parallel or opposed spins."]}, "run_times": {"relaxation_and_ground_state": ["The learned potential PET-MAD, first guess at the structure, which DFT may not use (12 atoms): 12 s on 4 vCPUs (AMD EPYC).", "Our DFT code, r²SCAN single point, 10 runs (12 atoms): from 18 s (210 k-points, light settings) to 45 s (540 k-points) on 4 vCPUs (Intel Xeon), summing to 4.7 min.", "Our DFT code, r²SCAN single point, 5 runs (spin-polarised, light settings): from 16 s (12 atoms, 210 k-points) to 42 s (24 atoms, 128 k-points) on 16 vCPUs (Intel Xeon), summing to 2.5 min.", "Our DFT code, r²SCAN relaxation (12 atoms, 240 k-points, 7 steps): 36 s on 16 vCPUs (Intel Xeon).", "Our DFT code, r²SCAN single point with band energies (12 atoms, 280 k-points, bands at 250 k-points): 46 s on 16 vCPUs (Intel Xeon).", "Our DFT code, r²SCAN single point with density of states (12 atoms, 120 k-points, 960-point k-mesh for the density of states): 10 s on 16 vCPUs (AMD EPYC).", "Our DFT code, r²SCAN+SOC single point with density of states (12 atoms, 120 k-points, 960-point k-mesh for the density of states): 55 s on 16 vCPUs (Intel Xeon).", "Together these used 98 vCPU-minutes."]}}